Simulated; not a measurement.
{"formula": "C15H11FO", "space_group": "Cc", "property": "band gap", "method": {"name": "HSE06, without phonons or spin–orbit coupling, but for the values that name the coupling", "program": "dft", "known_error": ""}, "structure": {"cell": {"a": 24.689, "b": 5.624, "c": 7.518, "beta": 94.04}, "sites": [["C", "4a", 0, 0.0077, 0], ["C", "4a", 0.0202, 0.44, 0.1722], ["C", "4a", 0.0519, 0.0735, 0.0633], ["C", "4a", 0.0632, 0.2871, 0.1494], ["C", "4a", 0.1729, 0.268, 0.8656], ["C", "4a", 0.194, 0.4532, 0.9723], ["C", "4a", 0.205, 0.0724, 0.8319], ["C", "4a", 0.247, 0.4415, 0.0462], ["C", "4a", 0.2581, 0.0603, 0.9063], ["C", "4a", 0.2796, 0.2447, 0.0143], ["C", "4a", 0.3356, 0.2406, 0.1026], ["C", "4a", 0.3723, 0.0439, 0.0643], ["C", "4a", 0.4241, 0.0525, 0.1326], ["C", "4a", 0.4574, 0.3387, 0.5249], ["C", "4a", 0.4669, 0.1185, 0.6096], ["H", "4a", 0.0275, 0.3917, 0.7403], ["H", "4a", 0.1044, 0.3295, 0.1977], ["H", "4a", 0.1314, 0.2757, 0.8084], ["H", "4a", 0.1692, 0.3933, 0.4981], ["H", "4a", 0.189, 0.0709, 0.2473], ["H", "4a", 0.2639, 0.4174, 0.6311], ["H", "4a", 0.282, 0.0959, 0.3811], ["H", "4a", 0.3577, 0.1029, 0.4809], ["H", "4a", 0.4166, 0.3902, 0.4772], ["H", "4a", 0.4358, 0.2088, 0.2108], ["H", "4a", 0.4935, 0.3386, 0.9333], ["O", "4a", 0.3501, 0.3998, 0.2082], ["F", "4a", 0.0931, 0.0794, 0.5414]], "relaxed_in": "r²SCAN+rVV10", "starting_structure": "a measured one from the Crystallography Open Database"}, "values": {"band_gap_eV": 3.28, "gap_type": "direct", "valence_top_at": "Γ", "conduction_bottom_at": "Γ", "least_direct_gap_eV": 3.28, "band_gap_with_spin_orbit_eV": 3.28}, "ground_state": {"method": "r²SCAN+rVV10", "program": "dft", "energy_above_hull_meV_per_atom": 218, "band_gap_eV": 2.56, "magnetic_order": "none"}, "notes_on_the_results": {"notes": ["Spin–orbit coupling doesn't change the gap in r²SCAN on this structure, and so is taken not to change HSE06's."]}, "run_times": {"this_property": ["HSE06 single point with band energies (56 atoms, 25 k-points, bands at 6 k-points): 48 s on 16 vCPUs (AMD EPYC).", "r²SCAN single point, 2 runs (56 atoms): 10 s (25 k-points) and 21 s (80 k-points) on 16 vCPUs (AMD EPYC).", "r²SCAN single point with band energies, 2 runs (56 atoms, 25 k-points): 19 s (bands at 27 k-points) and 25 s (bands at 55 k-points) on 16 vCPUs (AMD EPYC).", "r²SCAN+SOC single point with band energies (56 atoms, 25 k-points, with a search for the band edges over many further k-points): 93 s on 16 vCPUs (AMD EPYC).", "Together these used 58 vCPU-minutes.", "Of these, the runs added for a study of the band edges with spin–orbit coupling (methods run: r²SCAN, r²SCAN+SOC) used 45 vCPU-minutes.", "A calculation may also rest on runs that weren't added for it."]}}